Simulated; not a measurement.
{"formula": "SrCu3Se3", "space_group": "R-3", "property": "relaxed structure and formation energy", "method": {"name": "r²SCAN", "program": "dft", "known_error": "On compounds other than oxides and halides in our tests, it missed measured formation enthalpies by 0.06 eV per atom and volumes by 1.6% on average. Its competing phases and elements may have used any of our builds. Put on one zero, their energies agreed within 0.13 meV per atom in nine of ten, but about one magnetic run in fifty ended in another state."}, "notes": ["A learned potential took the relaxation's first steps, and DFT finished it. No distortion of lower symmetry was looked for, except any that an order of spins or orbitals brings, so the crystal may be unstable against one.", "The hull is built from a list of measured and predicted phases of these elements, in the same method. Most of those were relaxed by a learned potential and then loosely by DFT, which in a few left the potential's cell as it was.", "In our tests the cohesive energies of 22 transition metals missed by 0.4 eV per atom on average, and a compound carries its elements' errors in proportion.", "The states at the Fermi level are averaged over about 0.1 eV.", "The formation energy is relative to fcc Sr (ferromagnetic in r²SCAN, unlike the real metal; the moments lower that metal by about 8 meV per Sr atom), fcc Cu and trigonal Se.", "Our list of phases has no other structure of this formula, so none was compared."], "structure": {"cell": {"a": 6.973, "c": 21.604}, "sites": [["Sr", "6c", 0, 0, 0.1665], ["Cu", "18f", 0.0017, 0.3425, 0.6264], ["Se", "18f", 0.0009, 0.3271, 0.4083]], "relaxed_in": "r²SCAN", "before_relaxation": {"source": "a calculated one from the Alexandria database", "space_group": "R-3", "cell": {"a": 7.03, "c": 21.704}, "sites": [["Sr", "6c", 0, 0, 0.1664], ["Cu", "18f", 0.0018, 0.3442, 0.6263], ["Se", "18f", 0.001, 0.3262, 0.4087]]}}, "values": {"formation_energy_eV_per_atom": -0.762, "energy_above_hull_meV_per_atom": 54, "cohesive_energy_eV_per_atom": 3.77, "band_gap_eV": 0.0, "states_at_fermi_level_per_eV_per_atom": 0.57, "unenhanced_sommerfeld_coefficient_mJ_per_K2_per_mol_of_atoms": 1.33, "density_g_per_cm3": 5.64, "volume_Å3_per_atom": 21.66, "magnetic_order": "none", "dimensions_of_bonding": 3, "is_polar": false, "nearest_neighbours_Å": {"Cu–Se": 2.43, "Sr–Se": 3.07}, "neighbours": {"Sr": "6 Se at 3.07 Å [SrSe₆ octahedron, angles 83 to 98°]", "Cu": "4 Se (1 at 2.43, 2 at 2.45 and 1 at 2.49 Å) and 3 Cu (2 at 2.87 and 1 at 2.97 Å) [CuSe₄ tetrahedron, angles 106 to 113°]", "Se": "4 Cu (1 at 2.43, 2 at 2.45 and 1 at 2.49 Å) and 2 Sr at 3.07 Å"}, "shortest_distances_of_other_pairs_Å": {"Sr–Cu": 3.56}, "lowest_mixture_of_other_formulas": [{"formula": "Cu3Se2", "space_group": "P-42_1m", "share_of_atoms": 0.714, "formation_energy_eV_per_atom": -0.191, "structure_is_from": "the Materials Project"}, {"formula": "SrSe", "space_group": "Fm-3m", "share_of_atoms": 0.286, "formation_energy_eV_per_atom": -2.376, "structure_is_from": "the Materials Project"}], "energy_above_that_mixture_meV_per_atom": 54}, "notes_on_the_results": {"notes": ["Through its 6 Se, Sr shares edges with 3 Sr and 6 Cu, and corners with 12 Cu. Through its 4 Se, Cu shares edges with 2 Sr and 3 Cu, and corners with 4 Sr and 6 Cu (Cu–Se–Cu 109 to 115°).", "The relaxed crystal is itself among the listed phases, one from Alexandria.", "No lower state came from starting with parallel or opposed spins."]}, "run_times": {"relaxation_and_ground_state": ["The learned potential PET-MAD, first guess at the structure, which DFT may not use (14 atoms): 10 s on 4 vCPUs (Intel Xeon).", "r²SCAN single point, 3 runs (14 atoms): from 17 s (100 k-points, light settings) to 49 s (50 k-points, spin-polarised) on 4 vCPUs (Intel Xeon), summing to 85 s.", "r²SCAN single point, 9 runs: from 5 s to 22 s (both of those: 14 atoms, 100 k-points, spin-polarised, light settings) on 16 vCPUs (AMD EPYC), summing to 97 s.", "r²SCAN relaxation (14 atoms, 162 k-points, 5 steps): 23 s on 16 vCPUs (Intel Xeon).", "r²SCAN single point with band energies (14 atoms, 196 k-points, bands at 138 k-points): 18 s on 16 vCPUs (AMD EPYC).", "Together these used 43 vCPU-minutes."]}}